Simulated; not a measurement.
{"formula": "SrAu6Al", "space_group": "P4/mmm", "property": "electric field gradients and quadrupole couplings", "method": {"name": "r²SCAN", "program": "dft", "known_error": "These runs use's own PAW data, which differ from the ground state's."}, "notes": ["The gradients are for atoms at rest. Vzz is the tensor's principal value of largest size. A coupling is the size of eQVzz/h, for the isotope's tabulated quadrupole moment Q (Stone, IAEA, INDC(NDS)-0833, 2021). A site's number counts its element's sites in the structure's order.", "Spin–orbit coupling is left out, which can move the gradients at and beside Au. In our tests it moved some heavy elements' by next to nothing, and Bi's in Bi₂Se₃ by over half."], "caution": "Some of these results are doubtful; see the notes after them.", "structure": {"cell": {"a": 4.164, "c": 9.652}, "sites": [["Sr", "1a", 0, 0, 0], ["Au", "2h", 0.5, 0.5, 0.1381], ["Au", "4i", 0, 0.5, 0.3402], ["Al", "1b", 0, 0, 0.5]], "relaxed_in": "r²SCAN", "starting_structure": "a calculated one from the Alexandria database"}, "values": {"sites": {"Sr": {"Vzz_1e21_V_per_m2": 4.66, "asymmetry": 0.0, "isotope": "87Sr", "quadrupole_coupling_size_MHz": 34.4, "highest_NQR_line_MHz": 5.73}, "Au1": {"Vzz_1e21_V_per_m2": -32.4, "asymmetry": 0.0, "Vzz_axis": "along c (towards a neighbouring Au)", "isotope": "197Au", "quadrupole_coupling_size_MHz": 429, "highest_NQR_line_MHz": 214}, "Au2": {"Vzz_1e21_V_per_m2": -7.0, "asymmetry": 0.08, "Vzz_axis": "at right angles to c", "isotope": "197Au", "quadrupole_coupling_size_MHz": 92.6, "highest_NQR_line_MHz": 46.4}, "Al": {"Vzz_1e21_V_per_m2": -0.14, "asymmetry": 0.0, "isotope": "27Al", "quadrupole_coupling_size_MHz": 0.497, "highest_NQR_line_MHz": 0.149}}}, "ground_state": {"method": "r²SCAN", "program": "dft", "energy_above_hull_meV_per_atom": 57, "magnetic_order": "none"}, "notes_on_the_results": {"notes": ["By Löwdin's projections in the DFT code, Au1's d orbitals hold 9.73 electrons, and dxy + dx²−y² − (dxz + dyz)/2 − dz² is +0.03, with z along the axis of Vzz; Au2's d orbitals hold 9.70 electrons, and dxy + dx²−y² − (dxz + dyz)/2 − dz² is −0.06, with z along the axis of Vzz. These counts move charge from anions to cations, so they compare only between sites with like neighbours, and to about 0.03 electron. A positive imbalance makes Vzz more positive, but uneven p orbitals, which aren't counted, often outweigh it.", "The gradient at Au1 and Au2 is less sure than the known error says. Those of linear gold(I) were 11 to 38% too small, and those of square-planar gold(III) up to 1.9 mm/s off, most of all where the measured one is near zero.", "At Sr and Al, a coarser mesh of k-points may change the gradient by up to a quarter, or by 0.04 × 10²¹ V/m² where it is small."]}, "run_times": {"this_property": ["r²SCAN single point with electric field gradients (8 atoms, 2,352 k-points): 74 s on 4 vCPUs (Intel Xeon).", "r²SCAN single point with electric field gradients on a coarser k-mesh as a check (8 atoms, 1,152 k-points): 47 s on 4 vCPUs (Intel Xeon).", "r²SCAN single point (8 atoms, 576 k-points): 31 s on 4 vCPUs (Intel Xeon).", "Together these used 10 vCPU-minutes."]}}